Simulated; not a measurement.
{"guest": "Pt", "face": "hexagonal MoSi₂(10-11)", "about": "Pt in place of Mo, from the face inwards. That bears on whether it gathers at the face of a growing film of MoSi2, or is buried in it. The face was cut from the crystal with a = 4.61, c = 6.60 Å, with Si outermost.", "method": "Plane-wave PAW DFT in VASP 6.6.1, with its usual datasets at 450 eV. rev-vdW-DF2 made the structures, from the proposals of the learned potential PET-MAD. RPBE, BEEF-vdW and r²SCAN+rVV10 are single points on those, with all lengths scaled to each one's own lattice. The face is an ideal one, in a small cell with no other defect, and energies are electronic unless they say otherwise. The slab is Mo18Si40, 10.2 Å thick with its lowest 18 atoms held, in a cell of 0.71 nm² by 23.8 Å. Its k-mesh is 3×3 for structures and 4×4 shifted for energies, which are extrapolated from a Gaussian smearing of 0.2 eV, and have a dipole correction. The slab's runs have no spin, and each state was tested for a magnet from one start in rev-vdW-DF2. Against rev-vdW-DF2's, lengths are +0.5% in RPBE, +0.0% in BEEF-vdW, -0.5% in r²SCAN+rVV10. The guest is counted from solid Pt, and the atom that it replaces from solid Mo, which needn't be in equilibrium with this compound.", "search": "One Mo atom was replaced in each of 4 of its planes. At each site, PET-MAD relaxed 32 starts up to 1.5 Å off the site, and DFT the lowest one or two that stayed within 2.4 Å of it and left the other atoms on theirs. Any structure in which whole planes of the film had slid was set aside, even if lower, since these values are for the unfaulted film. The guest may be lower between the atoms, on top of the face, or where a neighbour has filled the site, none of which is sought here, and nor is any barrier.", "known_errors": ["Our check against measurements, mostly quoted ones, had only lone atoms in pure metals, with no halogen and only two on a lattice site. It added the interstitials' zero-point energies. For the deepest H's energy against the enthalpy of solution in the bulk, in 14 cases (H), rev-vdW-DF2 was off by a mean 0.11 eV (24% of their mean size), and by 21% in the changes between them, which met our mark. The first figure is 42% in RPBE, 52% in BEEF-vdW and 23% in r²SCAN+rVV10. For the face's state against the deepest, beside the enthalpy of segregation, in 15 cases (C, S, Si and H), rev-vdW-DF2 was off by a mean 0.29 eV (23% of their mean size), and by 56% in the changes between them, which missed our mark. The first figure is 25% in RPBE, 25% in BEEF-vdW and 30% in r²SCAN+rVV10. Those on a lattice site were off by 0.70 eV (50%) and 0.75 eV (79%), against measurements that we had marked beforehand as weak.", "In random samples, the differences between a case's states and tops moved by a mean 0.01 eV (1% of their mean size) and at most 0.10 eV, in 174 cases, with two more k-points each way in rev-vdW-DF2. Lone atoms' formation energies then moved by a mean 0.01 eV (1% of their mean size) and at most 0.14 eV, in 171 cases. The Bader charges' grid wasn't tested.", "Our DFT code, a second code with its own datasets, differed on the energies between states and tops by a mean 0.02 eV (1% of their mean size) and at most 0.14 eV, in 122 cases, and in r²SCAN+rVV10 by a mean 0.02 eV (1% of their mean size) and at most 0.15 eV, in 122 cases. It didn't repeat the formation energies.", "On lattice sites, a larger slab moved those differences in rev-vdW-DF2 by a mean 0.11 eV (13% of their mean size) and at most 0.53 eV, in 18 cases, and the formation energies by a mean 0.09 eV (5% of their mean size) and at most 0.59 eV, in 20 cases.", "Between the atoms, a larger slab moved those differences in rev-vdW-DF2 by a mean 0.08 eV (4% of their mean size) and at most 0.37 eV, in 9 cases, and the formation energies by a mean 0.05 eV (4% of their mean size) and at most 0.20 eV, in 9 cases.", "With three times the starts, on the same potential, 1 of 119 states and 1 of 15 tops were new or over 0.05 eV lower."], "sites": [{"site_under_the_outermost_atoms_Å": 1.2, "the_guest_lies": "in the site", "formation_energy_eV": {"rev-vdW-DF2": 0.08, "RPBE": 0.07, "BEEF-vdW": 0.14, "r²SCAN+rVV10": 0.05, "range": "0.09 eV, of values near zero", "signs": "agree"}, "energy_over_that_at_4.6_Å_eV": {"rev-vdW-DF2": -1.13, "RPBE": -1.14, "BEEF-vdW": -1.2, "r²SCAN+rVV10": -1.28, "range": "0.15 eV, 13% of their mean size", "signs": "agree"}, "in_rev-vdW-DF2": {"move_off_the_site_Å": 0.21, "height_over_the_clean_face's_outermost_atoms_Å": -1.35, "nearest_neighbours_Å": {"Si": [2.47, 2.54, 2.56, 2.59, 2.6, 2.63, 2.68]}, "bader_charge_e": -1.19, "largest_move_of_a_film_atom_Å": 1.06, "it_and_its_neighbours_Å": "Pt 0.00 0.00 -1.35; Si -1.27 -0.27 -3.45; Si 1.33 0.52 -3.45; Si 1.30 -1.99 -2.30; Si 1.67 1.78 -0.49; Si -2.50 -0.59 -0.92; Si -0.09 2.50 -2.17; Si -0.09 -2.32 -0.01"}}, {"site_under_the_outermost_atoms_Å": 1.7, "the_guest_lies": "in the site", "formation_energy_eV": {"rev-vdW-DF2": 0.34, "RPBE": 0.38, "BEEF-vdW": 0.5, "r²SCAN+rVV10": 0.45, "range": "0.16 eV, 38% of their mean size", "signs": "agree"}, "energy_over_that_at_4.6_Å_eV": {"rev-vdW-DF2": -0.87, "RPBE": -0.83, "BEEF-vdW": -0.84, "r²SCAN+rVV10": -0.89, "range": "0.06 eV, 7% of their mean size", "signs": "agree"}, "in_rev-vdW-DF2": {"move_off_the_site_Å": 0.26, "height_over_the_clean_face's_outermost_atoms_Å": -1.92, "nearest_neighbours_Å": {"Si": [2.48, 2.54, 2.57, 2.58, 2.61, 2.69, 2.7, 2.95]}, "bader_charge_e": -1.2, "largest_move_of_a_film_atom_Å": 0.34, "it_and_its_neighbours_Å": "Pt 0.00 0.00 -1.92; Si -1.87 0.65 -3.41; Si 1.30 -2.04 -2.68; Si -1.78 -1.83 -2.17; Si 0.04 2.42 -2.80; Si 1.40 0.34 -4.09; Si 1.26 1.38 0.03; Si -1.26 1.92 -0.50; Si 2.64 -0.49 -0.69"}}, {"site_under_the_outermost_atoms_Å": 2.4, "the_guest_lies": "in the site", "formation_energy_eV": {"rev-vdW-DF2": 0.48, "RPBE": 0.48, "BEEF-vdW": 0.62, "r²SCAN+rVV10": 0.51, "range": "0.14 eV, 27% of their mean size", "signs": "agree"}, "energy_over_that_at_4.6_Å_eV": {"rev-vdW-DF2": -0.74, "RPBE": -0.73, "BEEF-vdW": -0.73, "r²SCAN+rVV10": -0.82, "range": "0.09 eV, 12% of their mean size", "signs": "agree"}, "in_rev-vdW-DF2": {"move_off_the_site_Å": 0.18, "height_over_the_clean_face's_outermost_atoms_Å": -2.47, "nearest_neighbours_Å": {"Si": [2.53, 2.55, 2.59, 2.6, 2.63, 2.66, 2.66, 2.67, 3.02], "Mo": [3.01]}, "bader_charge_e": -1.17, "largest_move_of_a_film_atom_Å": 0.42, "it_and_its_neighbours_Å": "Pt 0.00 0.00 -2.47; Si -1.26 -1.57 -4.00; Si 1.29 0.40 -4.64; Si 2.46 0.76 -2.20; Si 1.28 -2.05 -3.42; Si -2.56 0.51 -2.78; Si 1.08 0.32 -0.06; Si -0.10 2.49 -3.41; Si -1.27 -0.19 -0.13; Mo -1.22 0.87 -5.09; Si -0.03 -2.55 -0.86"}}, {"site_under_the_outermost_atoms_Å": 4.6, "the_guest_lies": "in the site", "formation_energy_eV": {"rev-vdW-DF2": 1.21, "RPBE": 1.21, "BEEF-vdW": 1.35, "r²SCAN+rVV10": 1.33, "range": "0.14 eV, 11% of their mean size", "signs": "agree"}, "in_rev-vdW-DF2": {"move_off_the_site_Å": 0.12, "height_over_the_clean_face's_outermost_atoms_Å": -4.66, "nearest_neighbours_Å": {"Si": [2.57, 2.59, 2.63, 2.66, 2.69, 2.69, 2.73, 2.74, 2.91, 3.02], "Mo": [3.08, 3.12, 3.13]}, "bader_charge_e": -1.06, "largest_move_of_a_film_atom_Å": 0.2, "it_and_its_neighbours_Å": "Pt 0.00 0.00 -4.66; Si -1.20 -0.30 -6.91; Si 1.77 1.75 -3.96; Si -2.53 -0.72 -4.56; Si 1.33 0.45 -6.92; Si 1.34 -2.07 -5.74; Si -0.04 2.47 -5.73; Si -0.09 -2.40 -3.35; Si 1.82 -0.58 -2.70; Si -1.43 2.14 -3.31; Si -1.42 -0.36 -2.02; Mo 3.04 -0.23 -5.13; Mo -1.17 -2.71 -5.66; Mo -2.48 1.64 -5.65"}}], "run_times": ["rev-vdW-DF2 single points on a crystal at several volumes in VASP, 3 runs (1 to 9 atoms): 353 to 502 s each on 16 vCPUs (AMD EPYC, Intel Xeon).", "RPBE single points on a crystal at several volumes in VASP, 3 runs (1 to 9 atoms): 21 to 166 s each on 16 vCPUs (AMD EPYC, Intel Xeon).", "BEEF-vdW single points on a crystal at several volumes in VASP, 3 runs (1 to 9 atoms): 420 to 733 s each on 16 vCPUs (AMD EPYC).", "r²SCAN+rVV10 single points on a crystal at several volumes in VASP, 3 runs (1 to 9 atoms): 94 to 584 s each on 16 vCPUs (AMD EPYC).", "a search with the learned potential PET-MAD, 5 runs (58 atoms): 45 to 82 s each on 16 vCPUs (AMD EPYC, Intel Xeon).", "rev-vdW-DF2 relaxation of a slab in VASP, with the learned potential PET-MAD choosing the steps, 7 runs (58 atoms): 481 to 1,000 s each on 16 vCPUs (AMD EPYC, Intel Xeon).", "rev-vdW-DF2 single point on a slab in VASP, with Bader's charges by critic2, 6 runs (58 atoms): 279 to 514 s each on 16 vCPUs (AMD EPYC, Intel Xeon).", "RPBE, BEEF-vdW and r²SCAN+rVV10 single points on a slab in VASP, 5 runs (58 atoms): 1,293 to 2,946 s each on 16 vCPUs (AMD EPYC, Intel Xeon).", "rev-vdW-DF2 test for spin in VASP, 5 runs (58 atoms): 564 to 1,453 s each on 16 vCPUs (AMD EPYC, Intel Xeon)."]}